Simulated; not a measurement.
{"formula": "Cs3Y3NpSe8", "space_group": "R-3m", "property": "band gap", "method": {"name": "HSE06, without phonons or spin–orbit coupling", "program": "dft", "known_error": "We have no test on such magnets, and in our tests on four magnetic dioxides of actinides HSE06 missed the measured gap by 0.3 eV on average."}, "notes": ["The least direct gap is taken within one spin.", "Spin–orbit coupling, which is left out, splits a partly filled f shell, and may change this gap markedly.", "Coordinates of k are in the reciprocal axes of the conventional cell.", "The remaining notes are on the crystal's structure and ground state.", "A partly filled 5f shell has several states in r²SCAN, and a calculation can end in one that is up to 0.1 eV per atom above the lowest, with another gap and another ranking of the magnetic orders.", "The ground state's moments on neptunium are the spins alone, without the orbital moments that spin–orbit coupling brings. The real moments on neptunium, and their order, may be quite different, or they may vanish.", "r²SCAN puts the filled 5f levels of neptunium too high and the empty ones too low, so the real gap may be much wider than r²SCAN's.", "r²SCAN+rVV10 can choose the wrong magnetic order, or give one to a crystal that really has none."], "values": {"band_gap_eV": 2.24, "gap_type": "between opposite spins", "valence_top_at": "Γ", "conduction_bottom_at": "zone-boundary point k = (0, 0.5, 1)", "least_direct_gap_eV": 2.38, "least_direct_gap_at": "zone-boundary point k = (0, 0.5, 1)", "band_gap_with_spin_orbit_eV": null}, "structure": {"cell": {"a": 8.339, "c": 25.317}, "sites": [["Cs", "9d", 0.5, 0, 0.5], ["Y", "9e", 0.5, 0, 0], ["Np", "3a", 0, 0, 0], ["Se", "6c", 0, 0, 0.2716], ["Se", "18h", 0.1649, 0.8351, 0.0614]], "relaxed_in": "r²SCAN+rVV10", "starting_structure": "a calculated one from the Alexandria database"}, "ground_state": {"method": "r²SCAN+rVV10", "program": "dft", "energy_above_hull_meV_per_atom": 1, "band_gap_eV": 1.29, "band_gap_with_spin_orbit_eV": 1.15, "magnetic_order": "ferromagnetic"}, "notes_on_the_results": {"notes": ["The valence top is in the minority spin, and the conduction bottom in the other.", "HSE06 with spin–orbit coupling isn't set up here for magnets. The change that the coupling makes in r²SCAN+rVV10 would leave a gap of 2.10 eV, but what it does to this partly filled shell there needn't hold in HSE06."]}, "run_times": {"this_property": ["HSE06 single point with band energies (15 atoms, 16 k-points, bands at 5 k-points, spin-polarised): 12 min on 16 vCPUs (Intel Xeon).", "HSE06 single point with band energies (15 atoms, 16 k-points, bands at 5 k-points, spin-polarised): 11 min on 32 vCPUs (Intel Xeon).", "PBEsol+U single point, 2 runs (15 atoms, 6 k-points, spin-polarised): 34 s to 1.9 min each on 4 vCPUs (Intel Xeon).", "PBEsol+U search for the lowest filling of the orbitals (15 atoms, 6 k-points, spin-polarised, light settings): 45 s on 4 vCPUs (Intel Xeon).", "Together these used 9.3 vCPU-hours."]}}